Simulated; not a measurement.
{"formula": "AgGeF6", "space_group": "P-1", "property": "magnetic ordering temperature, exchange couplings and magnons", "method": {"name": "r²SCAN fit to collinear orders' energies, with a classical Monte Carlo", "program": "The DFT code and UppASD 6.0.2", "known_error": "Our tests had too few crystals with such spins to give its error."}, "notes": ["The couplings are from the energies of collinear orders, with the relaxed crystal held. 20 runs were made, in cells of up to 32 atoms. The k-meshes have 24 to 60 points.", "The magnons are from linear spin-wave theory without anisotropy.", "The Curie–Weiss temperature is much rougher than an ordering temperature, and can have the wrong sign where couplings compete.", "A coupling's neighbours are the number of such pairs that an atom of its first site has, on average.", "With the same couplings, quantum spins S would have mean-field and Curie–Weiss temperatures (S + 1)/S times as large as these classical ones.", "The remaining notes are on the crystal's structure and ground state.", "r²SCAN can choose the wrong magnetic order, or give one to a crystal that really has none."], "caution": "The crystal's structure or ground state is in some doubt; see the notes after the results.", "values": {"neel_temperature_K": 5.0, "mean_field_temperature_K": 6.7, "curie_weiss_temperature_K": 0.4, "model_keeps_the_order": true, "magnon_bandwidth_meV": 4.5, "fastest_magnon_speed_km_per_s": 1.5, "slowest_magnon_speed_km_per_s": 0.62, "mean_spins_with_what_they_induce_μB": {"Ag": 1.0}, "chief_couplings": [{"pair": "Ag–Ag", "distance_Å": 4.94, "neighbours": 2, "spins": "parallel", "J_meV": 0.21}, {"pair": "Ag–Ag", "distance_Å": 5.06, "neighbours": 2, "spins": "opposed", "J_meV": -0.02}, {"pair": "Ag–Ag", "distance_Å": 5.15, "neighbours": 2, "spins": "opposed", "J_meV": 0.03}, {"pair": "Ag–Ag", "distance_Å": 5.34, "neighbours": 2, "spins": "opposed", "J_meV": -0.36}, {"pair": "Ag–Ag", "distance_Å": 5.63, "neighbours": 2, "spins": "parallel", "J_meV": 0.12}, {"pair": "Ag–Ag", "distance_Å": 5.65, "neighbours": 2, "spins": "parallel", "J_meV": 0.13}, {"pair": "Ag–Ag", "distance_Å": 7.23, "neighbours": 2, "spins": "opposed", "J_meV": -0.06}]}, "structure": {"cell": {"a": 4.942, "b": 5.149, "c": 5.339, "alpha": 65.15, "beta": 89.24, "gamma": 60.14}, "sites": [["Ag", "1a", 0, 0, 0], ["Ge", "1f", 0.5, 0, 0.5], ["F", "2i", 0.1286, 0.1491, 0.2681], ["F", "2i", 0.2654, 0.1597, 0.7273], ["F", "2i", 0.4513, 0.398, 0.2927]], "relaxed_in": "r²SCAN", "starting_structure": "a calculated one, made by putting other elements into a structure from the Materials Project or the Crystallography Open Database and relaxing it with the learned potential PET-OMat"}, "ground_state": {"method": "r²SCAN", "program": "dft", "energy_above_hull_meV_per_atom": 0, "magnetic_order": "antiferromagnetic"}, "notes_on_the_results": {"notes": ["They are fitted to E = −Σ J e·e over pairs of unit vectors, so a positive J favours parallel spins. There are 7 couplings, out to 7.2 Å, which take in those of longer bonds. The fit misses the energies by 0.00 meV per spin, where those energies span 1.4 meV per spin. Divalent silver is like divalent copper, for which KCuF₃ came out over four times too warm, and it has hardly been tested here.", "All of one atom's couplings add up to: Ag +1.73 meV. In such a sum each counts as positive where it favours this order. In the model, parallel spins lie 0.81 meV per spin above this order, with the structure held.", "In the model this order is stable against every small turn, so no spiral, canting or other order lies lower.", "The remaining notes are on the crystal's structure and ground state.", "Without a U, the gap in r²SCAN of a compound with moments on an open d shell can be several times too narrow."]}, "run_times": {"this_property": ["r²SCAN single point, 20 runs (spin-polarised): from 5 s (16 atoms, 48 k-points) to 15 s (32 atoms, 30 k-points) on 16 vCPUs, summing to 2.8 min.", "UppASD, classical Heisenberg Monte Carlo temperature scan with the model's ground state and spin waves (2 spins and 14 couplings per cell, supercells of some thousands of spins): 24 s on 16 vCPUs (AMD EPYC).", "Together these used 52 vCPU-minutes."]}}